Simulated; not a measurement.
{"what": "Modifying a surface, as before an etch: 2 N replaced by 3 O, on bare β-Si₃N₄(10-10)", "coverage": "8 exchanges in the cell, which is 6.0 per nm², or 4/3 for each (1×1) cell of the unreconstructed face", "series": "The coverage changes, through 1, 2, 3, 4, 6 and 8 in the cell.", "method": "Plane-wave PAW DFT in our DFT code, with a smooth cutoff centred on 570 eV, a Γ-centred 2×2 mesh, a dipole correction, and Gaussian smearing of 0.02 eV, extrapolated to zero. Slabs and gases were relaxed in r²SCAN+rVV10. RPBE, rev-vdW-DF2 and HSE06 are single points on the r²SCAN+rVV10 structures and lattice, and of those only rev-vdW-DF2 has dispersion. The cell keeps the untreated lattice, so a modified layer can be strained. Energies have no zero-point, thermal or spin–orbit terms, and none is a barrier. Each slab's energy had a search for lower electronic states, spin-polarised ones included (a lighter one in HSE06). Each gas is the lowest of a few shapes, in each functional's own lowest spin, which needn't be the measured ground state.", "starting_surface": "H₁₂N₄₈Si₃₆, over 132.4 Å². The slab was cut from the bulk crystal, with six planes of Si. Its lowest layers are held at the bulk's places, and their cut bonds are capped with H. Its top was annealed with the learned potential PET-MAD-S 1.6, and r²SCAN+rVV10 then chose among several forms. This is the cleaved face, on which half of the threefold Si atoms have sunk towards a fourth N. It has states in the gap.", "search": "Basin hopping with short anneals, on the learned potentials PET-MAD-XS and PET-MAD-S (1.6), which have no spin, tried 20,338 structures, with the added atoms on the surface, in its bonds and beneath it. From the lowest, 200 more were tried on another learned potential. The surface's own atoms could move, but none was added or lost beyond the exchange, which fixes only the net composition. A structure didn't count if a molecule had come off, if two like added atoms had bonded, if one lay among the held atoms, or if it stood over 6 Å above the starting top. DFT calculated 16 of them and relaxed 1, with PET-MAD-S choosing the optimiser's steps. The lowest in this cell needn't be the real surface's form, nor one that it can reach.", "known_errors": "This surface's values haven't been checked against measurements. On elemental metals, r²SCAN+rVV10 overbound 14 measured adatoms by a mean 12% of their bonds (0.41 eV), and RPBE erred by 5%. Against nine measured enthalpies of reactions among main-group gases, the bare electronic energies were off by a mean 2% (0.16 eV) in r²SCAN+rVV10, 8% in RPBE, 5% in rev-vdW-DF2 and 2% in HSE06. Against four of tungsten's fluorides, which also lack spin–orbit coupling, r²SCAN+rVV10 overbound by a mean 7% (0.9 eV). Removal energies haven't been checked against measurements, and aren't etch rates. They can jump by several eV between coverages, with how well the hole heals. Of about 1,600 whose remaining atoms another calculation also reached, a fifth were over 10% lower with the rest in its lowest known form. RPBE's removal energies can be far below the others'. In one test each on Si, TiN and HfO₂, relaxing the slabs in RPBE at its own volume raised them by 1, 5 and 19% (up to 0.65 eV), which closed under a fifth of that difference. A second search, twice as hard and from another seed, ended over 0.05 eV a cell above or below the first in 3 of 78 plain overlayers, and in 33 of 76 rebuilt layers. Those 33 differed by a median 3% of the mean reaction energy (0.04 eV), and four by over 10%. On the same structures and one k-point, VASP differed from our DFT code by a mean 0.7% in both 173 reaction energies (0.01 eV) and 100 removal energies (0.03 eV). Lower structures can still have been missed. A rebuilt layer's shift of levels depends on the structure that its search ended in, which all the methods share. In 76 such layers a second search moved it by a mean 22% (0.24 eV) in r²SCAN+rVV10, and by up to 2 eV, with a change of sign. It moved 78 plain overlayers' shifts by a mean 4%, and seven of those by 0.05 to 0.5 eV.", "doubts": ["Some of these results are doubtful; see the notes after them."], "lowest_structure_in_r²SCAN+rVV10": "Back bonds broken in the cell, besides those of the atoms that were exchanged: 0. Added atoms that lie beneath a neighbour: 12. Atoms other than H, N, O, S and halogens that lie over 1.2 Å from the starting places that they best match: 9 Si (up to 2.0 Å; 2 lifted by over 1.5 Å, and at most 1.6). New bonds among the surface's own atoms: 2 Si–N.", "reaction_energies_eV (negative is downhill)": [{"reaction": "2 N(surface) + 3 H₂O(g) → 3 O(surface) + 2 NH₃(g)", "mean_from_the_starting_surface": {"r²SCAN+rVV10": -5.52, "RPBE": -4.73, "rev-vdW-DF2": -5.06, "HSE06": -5.18}, "methods_on_its_sign": "they agree", "mean_from_6_to_8_in_the_cell": {"r²SCAN+rVV10": -2.15, "RPBE": -1.23, "rev-vdW-DF2": -1.84, "HSE06": -1.61}}, {"reaction": "2 N(surface) + 3/2 O₂(g) → 3 O(surface) + N₂(g)", "mean_from_the_starting_surface": {"r²SCAN+rVV10": -10.98, "RPBE": -10.2, "rev-vdW-DF2": -10.65, "HSE06": -10.81}, "methods_on_its_sign": "they agree"}], "the_modified_layer": {"about": "All in r²SCAN+rVV10, as means over each group. For the surface's own atoms, two numbers are the values before and after the modification. Bonds are judged by distance. A back bond joins two of the starting surface's atoms, other than H and terminal groups, and counts as broken once it's 25% longer or another atom has gone into it. ICOHP (more negative for a stronger covalent bond, and not a bond energy) and the bond order ICOBI come from our DFT code's own, still provisional projection, and compare only between bonds of the same elements. Bader's charges are left out where their basins are in doubt. Löwdin's depend on the projection, and show only trends.", "added_atoms": [{"atoms": "12 O, bonded to 2 Si, with at least one of those over 0.6 Å above it", "height_over_those_Å": 0.02, "Bader_charge_e": -1.69, "Löwdin_charge_e": -0.82, "O–Si": {"length_Å": 1.623, "ICOHP_eV": -8.93, "ICOBI": 0.74}}, {"atoms": "12 O, bonded to 2 Si", "height_over_those_Å": 0.54, "Bader_charge_e": -1.67, "Löwdin_charge_e": -0.8, "O–Si": {"length_Å": 1.645, "range_Å": [1.61, 1.67], "ICOHP_eV": -8.75, "ICOBI": 0.75}}], "lowest_and_highest_added_atom_over_the_starting_top_Å": [-2.16, 1.86], "mean_distance_to_the_nearest_like_added_atom_Å": {"O": 2.57}, "the_surface's_atoms": [{"atoms": "10 Si, bonded to 1 O of the added atoms", "rise_Å": -0.02, "Bader_charge_e": [3.2, 3.25], "change_of_Löwdin_charge_e": 0.09, "back_bonds_an_atom": {"before": 4.0, "kept": 3.0, "lost_in_the_exchange": 1.0}, "kept_back_bonds": {"to": "N", "length_Å": [1.747, 1.733], "ICOHP_eV": [-7.85, -8.24], "ICOBI": [0.761, 0.802]}}, {"atoms": "1 Si, bonded to 2 O of the added atoms", "rise_Å": 0.44, "Bader_charge_e": [3.15, 3.28], "change_of_Löwdin_charge_e": 0.23, "back_bonds_an_atom": {"before": 4.0, "kept": 1.0, "lost_in_the_exchange": 3.0, "new": {"N": 1.0}}, "kept_back_bonds": {"to": "N", "length_Å": [1.61, 1.741], "ICOHP_eV": [-10.74, -8.17], "ICOBI": [1.184, 0.796]}}, {"atoms": "6 Si, bonded to 3 O of the added atoms", "rise_Å": 0.91, "Bader_charge_e": [3.13, 3.31], "change_of_Löwdin_charge_e": 0.25, "back_bonds_an_atom": {"before": 3.5, "kept": 0.8, "lost_in_the_exchange": 2.7, "new": {"N": 0.2}}, "kept_back_bonds": {"to": "N", "length_Å": [1.635, 1.735], "ICOHP_eV": [-10.05, -8.09], "ICOBI": [1.104, 0.782]}}, {"atoms": "2 lifted Si, bonded to 3 O of the added atoms", "rise_Å": 1.57, "Bader_charge_e": [3.11, 3.31], "change_of_Löwdin_charge_e": 0.26, "back_bonds_an_atom": {"before": 4.0, "kept": 1.0, "lost_in_the_exchange": 3.0}, "kept_back_bonds": {"to": "N", "length_Å": [1.675, 1.736], "ICOHP_eV": [-9.5, -8.01], "ICOBI": [1.025, 0.776]}}, {"atoms": "3 Si, bonded to 4 O of the added atoms", "rise_Å": 0.14, "Bader_charge_e": [3.15, 3.34], "change_of_Löwdin_charge_e": 0.35, "back_bonds_an_atom": {"before": 4.0, "kept": 0.0, "lost_in_the_exchange": 4.0}}], "broken_back_bonds_in_the_cell": 0}, "levels_eV": {"about": "The edges are the highest filled and lowest empty levels on the mesh, from the vacuum over the top face. The whole slab's are often states of its untreated back, so the upper half's take only levels with a third or more of their weight above about the starting slab's middle, and can jump by 1 eV or more as a level crosses that share. They are a thin slab's, which may be surface states, and aren't the bulk's ionisation energy or electron affinity.", "edges": {"r²SCAN+rVV10": {"before": {"whole_slab": [-5.14, -3.24], "upper_half": [-5.14, -3.24]}, "after": {"whole_slab": [-6.42, -1.69], "upper_half": [-6.85, -1.69]}}, "HSE06": {"before": {"whole_slab": [-5.7, -2.94], "upper_half": [-5.7, -2.94]}, "after": {"whole_slab": [-7.11, -1.52], "upper_half": [-7.54, -1.52]}}}, "rise_of_the_vacuum_level_over_the_held_atoms'_potential": {"r²SCAN+rVV10": -0.6, "RPBE": -0.55, "rev-vdW-DF2": -0.56, "HSE06": -0.59}}, "other_structures": {"others_that_r²SCAN+rVV10_relaxed_to_within_0.01_to_0.2_eV_a_cell": 0}, "structure": {"about": "Relaxed in r²SCAN+rVV10, in Cartesian Å, and without its 12 deepest atoms.", "cell": [[11.558, 0.0, 0.0], [-1.572, 11.451, 0.0], [0.0, 0.0, 26.0]], "added": ["O 8.52 2.14 10.24", "O 10.81 0.20 10.21", "O -0.16 9.68 10.14", "O 6.39 4.06 10.13", "O 4.20 5.90 10.06", "O 2.06 7.84 10.02", "O 10.57 2.45 8.83", "O 1.51 0.37 8.82", "O 8.60 4.35 8.76", "O 1.89 10.01 8.56", "O 6.30 6.09 8.51", "O 4.08 7.83 8.36", "O 4.44 10.45 8.30", "O 4.41 1.10 8.22", "O -0.55 5.30 8.20", "O 1.90 2.92 8.12", "O -0.01 1.05 7.03", "O 9.11 2.27 6.68", "O 9.26 5.12 6.26", "O -0.13 3.38 6.25", "O 2.80 10.81 6.24", "O 7.10 7.03 6.24", "O 2.34 1.24 6.23", "O 4.95 8.95 6.22"], "others": ["Si 9.71 1.22 9.52", "Si 7.61 3.24 9.40", "Si -1.18 10.76 9.39", "Si 1.00 8.87 9.28", "Si 5.34 5.02 9.28", "Si 3.13 6.85 9.24", "N 8.87 0.25 8.33", "N 2.17 5.75 8.30", "N 9.45 9.77 8.29", "N 4.44 3.92 8.27", "N 6.72 8.85 8.23", "N 0.11 7.87 8.21", "N 8.91 7.01 8.20", "N 6.84 2.33 8.15", "Si 9.42 5.40 7.86", "Si 7.24 7.23 7.84", "Si 2.96 10.97 7.83", "Si 5.04 9.02 7.82", "Si 7.83 10.15 7.74", "Si 10.04 8.25 7.70", "Si 2.81 4.23 7.69", "Si 0.64 6.30 7.68", "Si 5.18 2.46 7.68", "Si 1.50 1.42 7.59", "Si 7.94 1.30 7.31", "Si 10.62 2.35 7.20", "N 7.86 10.15 5.98", "N 2.85 4.38 5.96", "N 10.06 8.24 5.96", "N 0.69 6.32 5.95", "N 5.08 2.50 5.95", "N 7.23 0.57 5.95", "Si 6.14 1.52 5.00", "Si 6.75 11.06 5.00", "Si 3.95 3.42 5.00", "Si 8.94 9.15 5.00", "Si -0.43 7.24 5.00", "Si 1.76 5.33 5.00", "Si 2.61 10.73 4.63", "Si 4.80 8.82 4.63", "Si 2.00 1.19 4.63", "Si 6.99 6.91 4.63", "Si 9.18 5.00 4.63", "Si -0.19 3.10 4.63", "N 3.16 9.15 4.18", "N 5.35 7.24 4.18", "N 0.97 11.05 4.18", "N 7.54 5.33 4.18", "N 9.72 3.42 4.18", "N 0.35 1.51 4.18", "N 7.06 2.57 3.98", "N 9.25 0.66 3.98", "N 4.87 4.48 3.98", "N 9.86 10.21 3.98", "N 0.49 8.30 3.98", "N 2.68 6.39 3.98", "N 5.23 0.48 3.96", "N 5.85 10.02 3.96", "N 3.04 2.39 3.96", "N 8.04 8.11 3.96", "N 10.23 6.20 3.96", "N 0.86 4.29 3.96", "Si 8.68 2.23 3.48", "Si 10.87 0.32 3.48", "Si 6.49 4.13 3.48", "Si -0.07 9.86 3.48", "Si 2.12 7.95 3.48", "Si 4.31 6.04 3.48"]}, "notes_on_the_results": {"doubts": ["An added atom is bonded to a held one, so the slab is thin for this layer."]}, "run_times": ["r²SCAN+rVV10 relaxation of the starting surface in our DFT code, with other functionals' single points (96 atoms): 328 s on 16 vCPUs (AMD EPYC).", "r²SCAN+rVV10 relaxations of a gas in our DFT code, with other functionals' single points, 4 runs (2 to 4 atoms): 56 to 800 s each on 8 vCPUs (AMD EPYC).", "relaxations with the treatment undone, on the learned potential PET-MAD-S (1.6): 167 s on 16 vCPUs (Intel Xeon).", "HSE06 single points in our DFT code, from r²SCAN+rVV10's states, 2 runs (96 to 104 atoms): 635 to 989 s each on 32 vCPUs (AMD EPYC 9755, Intel Xeon).", "basin hopping on the learned potentials PET-MAD-XS and PET-MAD-S (1.6), 2 runs (104 atoms): 2,782 to 3,865 s each on 16 vCPUs (AMD EPYC, Intel Xeon).", "random changes to structures, with no calculation: 7 s on 4 vCPUs (Intel Xeon).", "relaxations with a learned potential, and not DFT (104 atoms): 24 s on one shared H100.", "r²SCAN+rVV10 relaxations of a coverage's candidates in our DFT code, with other functionals' single points (104 atoms): 956 s on 16 vCPUs (Intel Xeon)."]}